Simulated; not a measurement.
{"formula": "CaHfRh4Si4", "space_group": "P4/mmm", "property": "Bader charges", "method": {"name": "r²SCAN, with Bader's analysis of the density", "program": "our DFT code", "known_error": "In our tests on over 100 crystals, our DFT code's and VASP's mean charges of an element differed by 0.01 e in the median, and by about 0.3 e at most, in perchlorates, where our DFT code's match a calculation with all the electrons."}, "notes": ["A Bader charge is not an oxidation state: in a salt it's usually smaller, and in an alloy it also counts how the atoms share the space.", "Our own script averages the atoms' charges, and gives any maximum of the density on a bond between two like atoms of a non-metal or metalloid to those atoms.", "Electrons between the atoms, as in an electride, count as an atom's unless the density has a maximum there.", "The values leave out spin–orbit coupling."], "structure": {"cell": {"a": 3.986, "c": 9.913}, "sites": [["Ca", "1a", 0, 0, 0], ["Hf", "1d", 0.5, 0.5, 0.5], ["Rh", "4i", 0, 0.5, 0.2569], ["Si", "2g", 0, 0, 0.3837], ["Si", "2h", 0.5, 0.5, 0.1268]], "relaxed_in": "r²SCAN", "starting_structure": "a calculated one, made by putting other elements into a structure from the Materials Project or the Crystallography Open Database and relaxing it with the learned potential PET-OMat"}, "values": {"mean_charges_e": {"Ca": 1.4, "Hf": 1.79, "Rh": -1.12, "Si": 0.32}, "mean_basin_volumes_Å3": {"Ca": 12.5, "Hf": 14.5, "Rh": 18.8, "Si": 13.9}}, "ground_state": {"method": "r²SCAN", "program": "our DFT code", "energy_above_hull_meV_per_atom": 25, "magnetic_order": "none"}, "run_times": {"this_property": ["Our DFT code, r²SCAN single point with Bader charges (10 atoms, 588 k-points): 36 s on 4 vCPUs (AMD EPYC)."]}}